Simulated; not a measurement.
{"formula": "PdCu3", "space_group": "P4/mmm", "property": "Bader charges", "method": {"name": "r²SCAN, with Bader's analysis of the density", "program": "our DFT code", "known_error": "In our tests on over 100 crystals, our DFT code's and VASP's mean charges of an element differed by 0.01 e in the median, and by about 0.3 e at most, in perchlorates, where our DFT code's match a calculation with all the electrons."}, "notes": ["A Bader charge is not an oxidation state: in a salt it's usually smaller, and in an alloy it also counts how the atoms share the space.", "Our own script averages the atoms' charges, and gives any maximum of the density on a bond between two like atoms of a non-metal or metalloid to those atoms.", "Electrons between the atoms, as in an electride, count as an atom's unless the density has a maximum there."], "structure": {"cell": {"a": 3.687, "c": 25.492}, "sites": [["Pd", "1a", 0, 0, 0], ["Pd", "2g", 0, 0, 0.143], ["Pd", "2h", 0.5, 0.5, 0.2853], ["Pd", "2h", 0.5, 0.5, 0.4283], ["Cu", "1c", 0.5, 0.5, 0], ["Cu", "2e", 0, 0.5, 0.5], ["Cu", "2g", 0, 0, 0.2855], ["Cu", "2g", 0, 0, 0.4286], ["Cu", "2h", 0.5, 0.5, 0.1429], ["Cu", "4i", 0, 0.5, 0.0715], ["Cu", "4i", 0, 0.5, 0.2142], ["Cu", "4i", 0, 0.5, 0.3568]], "relaxed_in": "r²SCAN", "starting_structure": "a measured one from the Crystallography Open Database"}, "values": {"mean_charges_e": {"Pd": -0.4, "Cu": 0.13}, "mean_basin_volumes_Å3": {"Pd": 15.6, "Cu": 11.3}}, "ground_state": {"method": "r²SCAN", "program": "our DFT code", "energy_above_hull_meV_per_atom": 0, "magnetic_order": "none"}, "notes_on_the_results": {"notes": ["The remaining notes are on the crystal's structure and ground state.", "The crystal's relaxation began in space group P4mm with 28 atoms in the primitive cell, and ended within 0.03 Å of the higher symmetry of space group P4/mmm."]}, "run_times": {"this_property": ["Our DFT code, r²SCAN single point with Bader charges (28 atoms, 256 k-points): 47 s on 16 vCPUs (AMD EPYC)."]}}